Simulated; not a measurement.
{"series": "Responses to fields and strains: Al0.67Sc0.33N with n Ga on cation sites, in a cell of 48 formula units, stress-free", "what_changes": "the number n", "about": "These values are gathered from the members' own records, and the series may have further members that aren't given here. A pair of members is compared in the methods that have both. The methods disagree on it if two put it in opposite orders, each by more than any stated margin, and it's otherwise too close to tell if one is within that margin. Signs are counted likewise. A percentage is null where the mean size is within the margin. Agreement between methods doesn't show that they're right.", "quantities": [{"quantity": "the wurtzite phase's static permittivity along c", "methods_and_checks": ["DFT, for one domain at 0 K, from structures that the learned potential PET-MAD proposed. Each functional has its own relaxations. Against measurements, the static permittivity of stress-free cells in r²SCAN+rVV10 had errors of −35 to +15% (9 values) in AlN and its alloys."], "members": [{"member": "n = 0 (Al32Sc16N48)", "r²SCAN+rVV10": 12.93, "r²SCAN": 12.89, "PBEsol": 13.91, "LDA": 13.76, "HSE06": 12.78}, {"member": "n = 4 (Al28Sc16Ga4N48)", "r²SCAN+rVV10": 13.07, "r²SCAN": 13.04, "PBEsol": 14.0, "LDA": 13.84, "HSE06": 12.86}, {"member": "n = 8 (Al24Sc16Ga8N48)", "r²SCAN+rVV10": 13.05, "r²SCAN": 13.03, "PBEsol": 13.91, "LDA": 13.71, "HSE06": 12.8}, {"member": "n = 12 (Al20Sc16Ga12N48)", "r²SCAN+rVV10": 12.98, "r²SCAN": 12.97, "PBEsol": 13.79, "LDA": 13.57, "HSE06": 12.69}, {"member": "n = 16 (Sc16Al16Ga16N48)", "r²SCAN+rVV10": 12.94, "r²SCAN": 12.94, "PBEsol": 13.71, "LDA": 13.46, "HSE06": 12.62}, {"member": "n = 24 (Ga24Sc16Al8N48)", "r²SCAN+rVV10": 12.99, "r²SCAN": 13.02, "PBEsol": 13.74, "LDA": 13.42, "HSE06": 12.62}], "agreement": {"margin": 0.05, "all methods": {"on_each_member's_sign": {"agree": 6, "disagree": 0}, "on_each_pair's_order": {"agree": 5, "disagree": 2, "too_close_to_tell": 8}}, "r²SCAN against r²SCAN+rVV10": {"on_each_member's_sign": {"agree": 6, "disagree": 0}, "on_each_pair's_order": {"agree": 7, "disagree": 0, "too_close_to_tell": 8}, "mean_difference": -0.0117, "mean_absolute_difference_as_percent_of_the_mean_size": 0.2, "mean_absolute_difference_in_changes_between_members_as_percent_of_their_mean_size": 43.3}, "PBEsol against r²SCAN+rVV10": {"on_each_member's_sign": {"agree": 6, "disagree": 0}, "on_each_pair's_order": {"agree": 7, "disagree": 1, "too_close_to_tell": 7}, "mean_difference": 0.85, "mean_absolute_difference_as_percent_of_the_mean_size": 6.5, "mean_absolute_difference_in_changes_between_members_as_percent_of_their_mean_size": 161.5}, "LDA against r²SCAN+rVV10": {"on_each_member's_sign": {"agree": 6, "disagree": 0}, "on_each_pair's_order": {"agree": 7, "disagree": 1, "too_close_to_tell": 7}, "mean_difference": 0.633, "mean_absolute_difference_as_percent_of_the_mean_size": 4.9, "mean_absolute_difference_in_changes_between_members_as_percent_of_their_mean_size": 271.2}, "HSE06 against r²SCAN+rVV10": {"on_each_member's_sign": {"agree": 6, "disagree": 0}, "on_each_pair's_order": {"agree": 7, "disagree": 1, "too_close_to_tell": 7}, "mean_difference": -0.265, "mean_absolute_difference_as_percent_of_the_mean_size": 2.0, "mean_absolute_difference_in_changes_between_members_as_percent_of_their_mean_size": 141.3}}}, {"quantity": "the wurtzite phase's e33, in C/m²", "methods_and_checks": ["DFT, for one domain at 0 K, from structures that the learned potential PET-MAD proposed. Each functional has its own relaxations. Against measurements, the constants e of stress-free cells in r²SCAN+rVV10 had errors of −13 to +24% (14 values) in AlN and its alloys."], "members": [{"member": "n = 0 (Al32Sc16N48)", "r²SCAN+rVV10": 2.52, "r²SCAN": 2.41, "PBEsol": 2.69, "LDA": 2.85, "HSE06": 2.53}, {"member": "n = 4 (Al28Sc16Ga4N48)", "r²SCAN+rVV10": 2.46, "r²SCAN": 2.35, "PBEsol": 2.58, "LDA": 2.76, "HSE06": 2.44}, {"member": "n = 8 (Al24Sc16Ga8N48)", "r²SCAN+rVV10": 2.34, "r²SCAN": 2.23, "PBEsol": 2.42, "LDA": 2.59, "HSE06": 2.31}, {"member": "n = 12 (Al20Sc16Ga12N48)", "r²SCAN+rVV10": 2.21, "r²SCAN": 2.1, "PBEsol": 2.27, "LDA": 2.42, "HSE06": 2.17}, {"member": "n = 16 (Sc16Al16Ga16N48)", "r²SCAN+rVV10": 2.1, "r²SCAN": 1.98, "PBEsol": 2.12, "LDA": 2.26, "HSE06": 2.03}, {"member": "n = 24 (Ga24Sc16Al8N48)", "r²SCAN+rVV10": 1.89, "r²SCAN": 1.78, "PBEsol": 1.88, "LDA": 2.0, "HSE06": 1.81}], "agreement": {"margin": 0.015, "all methods": {"on_each_member's_sign": {"agree": 6, "disagree": 0}, "on_each_pair's_order": {"agree": 15, "disagree": 0}}, "r²SCAN against r²SCAN+rVV10": {"on_each_member's_sign": {"agree": 6, "disagree": 0}, "on_each_pair's_order": {"agree": 15, "disagree": 0}, "mean_difference": -0.112, "mean_absolute_difference_as_percent_of_the_mean_size": 5.0, "mean_absolute_difference_in_changes_between_members_as_percent_of_their_mean_size": 1.1}, "PBEsol against r²SCAN+rVV10": {"on_each_member's_sign": {"agree": 6, "disagree": 0}, "on_each_pair's_order": {"agree": 15, "disagree": 0}, "mean_difference": 0.0733, "mean_absolute_difference_as_percent_of_the_mean_size": 3.4, "mean_absolute_difference_in_changes_between_members_as_percent_of_their_mean_size": 28.0}, "LDA against r²SCAN+rVV10": {"on_each_member's_sign": {"agree": 6, "disagree": 0}, "on_each_pair's_order": {"agree": 15, "disagree": 0}, "mean_difference": 0.227, "mean_absolute_difference_as_percent_of_the_mean_size": 10.1, "mean_absolute_difference_in_changes_between_members_as_percent_of_their_mean_size": 35.8}, "HSE06 against r²SCAN+rVV10": {"on_each_member's_sign": {"agree": 6, "disagree": 0}, "on_each_pair's_order": {"agree": 15, "disagree": 0}, "mean_difference": -0.0383, "mean_absolute_difference_as_percent_of_the_mean_size": 1.8, "mean_absolute_difference_in_changes_between_members_as_percent_of_their_mean_size": 14.0}}}, {"quantity": "the wurtzite phase's d33 with its plane clamped, in pm/V", "methods_and_checks": ["DFT, for one domain at 0 K, from structures that the learned potential PET-MAD proposed. Each functional has its own relaxations. Against measurements, the constants d of stress-free cells in r²SCAN+rVV10 had errors of −22 to +28% (9 values) in AlN and its alloys."], "members": [{"member": "n = 0 (Al32Sc16N48)", "r²SCAN+rVV10": 12.06, "r²SCAN": 11.32, "PBEsol": 14.52, "LDA": 15.29, "HSE06": 12.17}, {"member": "n = 4 (Al28Sc16Ga4N48)", "r²SCAN+rVV10": 11.63, "r²SCAN": 10.91, "PBEsol": 13.62, "LDA": 14.38, "HSE06": 11.57}, {"member": "n = 8 (Al24Sc16Ga8N48)", "r²SCAN+rVV10": 10.79, "r²SCAN": 10.12, "PBEsol": 12.31, "LDA": 12.92, "HSE06": 10.64}, {"member": "n = 12 (Al20Sc16Ga12N48)", "r²SCAN+rVV10": 10.03, "r²SCAN": 9.38, "PBEsol": 11.16, "LDA": 11.73, "HSE06": 9.72}, {"member": "n = 16 (Sc16Al16Ga16N48)", "r²SCAN+rVV10": 9.35, "r²SCAN": 8.71, "PBEsol": 10.17, "LDA": 10.58, "HSE06": 8.93}, {"member": "n = 24 (Ga24Sc16Al8N48)", "r²SCAN+rVV10": 8.14, "r²SCAN": 7.59, "PBEsol": 8.6, "LDA": 8.87, "HSE06": 7.68}], "agreement": {"margin": 0.05, "all methods": {"on_each_member's_sign": {"agree": 6, "disagree": 0}, "on_each_pair's_order": {"agree": 15, "disagree": 0}}, "r²SCAN against r²SCAN+rVV10": {"on_each_member's_sign": {"agree": 6, "disagree": 0}, "on_each_pair's_order": {"agree": 15, "disagree": 0}, "mean_difference": -0.662, "mean_absolute_difference_as_percent_of_the_mean_size": 6.4, "mean_absolute_difference_in_changes_between_members_as_percent_of_their_mean_size": 4.4}, "PBEsol against r²SCAN+rVV10": {"on_each_member's_sign": {"agree": 6, "disagree": 0}, "on_each_pair's_order": {"agree": 15, "disagree": 0}, "mean_difference": 1.4, "mean_absolute_difference_as_percent_of_the_mean_size": 13.5, "mean_absolute_difference_in_changes_between_members_as_percent_of_their_mean_size": 51.1}, "LDA against r²SCAN+rVV10": {"on_each_member's_sign": {"agree": 6, "disagree": 0}, "on_each_pair's_order": {"agree": 15, "disagree": 0}, "mean_difference": 1.96, "mean_absolute_difference_as_percent_of_the_mean_size": 19.0, "mean_absolute_difference_in_changes_between_members_as_percent_of_their_mean_size": 64.3}, "HSE06 against r²SCAN+rVV10": {"on_each_member's_sign": {"agree": 6, "disagree": 0}, "on_each_pair's_order": {"agree": 15, "disagree": 0}, "mean_difference": -0.215, "mean_absolute_difference_as_percent_of_the_mean_size": 2.4, "mean_absolute_difference_in_changes_between_members_as_percent_of_their_mean_size": 15.0}}}, {"quantity": "the wurtzite phase's thickness coupling kt², in %", "methods_and_checks": ["DFT, for one domain at 0 K, from structures that the learned potential PET-MAD proposed. Each functional has its own relaxations. Against measurements, the coupling of stress-free cells in r²SCAN+rVV10 had errors of −4 to +94% (7 values) in AlN and its alloys."], "members": [{"member": "n = 0 (Al32Sc16N48)", "r²SCAN+rVV10": 21.0, "r²SCAN": 19.3, "PBEsol": 24.0, "LDA": 26.4, "HSE06": 21.4}, {"member": "n = 4 (Al28Sc16Ga4N48)", "r²SCAN+rVV10": 19.8, "r²SCAN": 18.1, "PBEsol": 22.1, "LDA": 24.4, "HSE06": 19.9}, {"member": "n = 8 (Al24Sc16Ga8N48)", "r²SCAN+rVV10": 17.9, "r²SCAN": 16.3, "PBEsol": 19.5, "LDA": 21.6, "HSE06": 17.8}, {"member": "n = 12 (Al20Sc16Ga12N48)", "r²SCAN+rVV10": 16.2, "r²SCAN": 14.6, "PBEsol": 17.2, "LDA": 19.1, "HSE06": 15.8}, {"member": "n = 16 (Sc16Al16Ga16N48)", "r²SCAN+rVV10": 14.6, "r²SCAN": 13.1, "PBEsol": 15.1, "LDA": 16.7, "HSE06": 14.0}, {"member": "n = 24 (Ga24Sc16Al8N48)", "r²SCAN+rVV10": 11.8, "r²SCAN": 10.5, "PBEsol": 11.7, "LDA": 13.0, "HSE06": 11.1}], "agreement": {"margin": 0.15, "all methods": {"on_each_member's_sign": {"agree": 6, "disagree": 0}, "on_each_pair's_order": {"agree": 15, "disagree": 0}}, "r²SCAN against r²SCAN+rVV10": {"on_each_member's_sign": {"agree": 6, "disagree": 0}, "on_each_pair's_order": {"agree": 15, "disagree": 0}, "mean_difference": -1.57, "mean_absolute_difference_as_percent_of_the_mean_size": 9.3, "mean_absolute_difference_in_changes_between_members_as_percent_of_their_mean_size": 4.1}, "PBEsol against r²SCAN+rVV10": {"on_each_member's_sign": {"agree": 6, "disagree": 0}, "on_each_pair's_order": {"agree": 15, "disagree": 0}, "mean_difference": 1.38, "mean_absolute_difference_as_percent_of_the_mean_size": 8.4, "mean_absolute_difference_in_changes_between_members_as_percent_of_their_mean_size": 34.0}, "LDA against r²SCAN+rVV10": {"on_each_member's_sign": {"agree": 6, "disagree": 0}, "on_each_pair's_order": {"agree": 15, "disagree": 0}, "mean_difference": 3.32, "mean_absolute_difference_as_percent_of_the_mean_size": 19.6, "mean_absolute_difference_in_changes_between_members_as_percent_of_their_mean_size": 46.3}, "HSE06 against r²SCAN+rVV10": {"on_each_member's_sign": {"agree": 6, "disagree": 0}, "on_each_pair's_order": {"agree": 15, "disagree": 0}, "mean_difference": -0.217, "mean_absolute_difference_as_percent_of_the_mean_size": 2.3, "mean_absolute_difference_in_changes_between_members_as_percent_of_their_mean_size": 12.5}}}, {"quantity": "the wurtzite phase's C33, in GPa", "methods_and_checks": ["DFT, for one domain at 0 K, from structures that the learned potential PET-MAD proposed. Each functional has its own relaxations. Against measurements, the stiffness of stress-free cells in r²SCAN+rVV10 had errors of −16 to +14% (19 values) in AlN and its alloys."], "members": [{"member": "n = 0 (Al32Sc16N48)", "r²SCAN+rVV10": 209.0, "r²SCAN": 213.0, "PBEsol": 185.0, "LDA": 187.0, "HSE06": 208.0}, {"member": "n = 4 (Al28Sc16Ga4N48)", "r²SCAN+rVV10": 211.0, "r²SCAN": 215.0, "PBEsol": 190.0, "LDA": 192.0, "HSE06": 211.0}, {"member": "n = 8 (Al24Sc16Ga8N48)", "r²SCAN+rVV10": 217.0, "r²SCAN": 220.0, "PBEsol": 197.0, "LDA": 200.0, "HSE06": 217.0}, {"member": "n = 12 (Al20Sc16Ga12N48)", "r²SCAN+rVV10": 221.0, "r²SCAN": 224.0, "PBEsol": 203.0, "LDA": 207.0, "HSE06": 223.0}, {"member": "n = 16 (Sc16Al16Ga16N48)", "r²SCAN+rVV10": 224.0, "r²SCAN": 228.0, "PBEsol": 208.0, "LDA": 214.0, "HSE06": 228.0}, {"member": "n = 24 (Ga24Sc16Al8N48)", "r²SCAN+rVV10": 232.0, "r²SCAN": 234.0, "PBEsol": 218.0, "LDA": 226.0, "HSE06": 236.0}], "agreement": {"margin": 1.5, "all methods": {"on_each_member's_sign": {"agree": 6, "disagree": 0}, "on_each_pair's_order": {"agree": 15, "disagree": 0}}, "r²SCAN against r²SCAN+rVV10": {"on_each_member's_sign": {"agree": 6, "disagree": 0}, "on_each_pair's_order": {"agree": 15, "disagree": 0}, "mean_difference": 3.33, "mean_absolute_difference_as_percent_of_the_mean_size": 1.5, "mean_absolute_difference_in_changes_between_members_as_percent_of_their_mean_size": 8.9}, "PBEsol against r²SCAN+rVV10": {"on_each_member's_sign": {"agree": 6, "disagree": 0}, "on_each_pair's_order": {"agree": 15, "disagree": 0}, "mean_difference": -18.8, "mean_absolute_difference_as_percent_of_the_mean_size": 8.6, "mean_absolute_difference_in_changes_between_members_as_percent_of_their_mean_size": 42.4}, "LDA against r²SCAN+rVV10": {"on_each_member's_sign": {"agree": 6, "disagree": 0}, "on_each_pair's_order": {"agree": 15, "disagree": 0}, "mean_difference": -14.7, "mean_absolute_difference_as_percent_of_the_mean_size": 6.7, "mean_absolute_difference_in_changes_between_members_as_percent_of_their_mean_size": 69.6}, "HSE06 against r²SCAN+rVV10": {"on_each_member's_sign": {"agree": 6, "disagree": 0}, "on_each_pair's_order": {"agree": 15, "disagree": 0}, "mean_difference": 1.5, "mean_absolute_difference_as_percent_of_the_mean_size": 0.8, "mean_absolute_difference_in_changes_between_members_as_percent_of_their_mean_size": 24.7}}}]}